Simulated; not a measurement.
{"formula": "CrAu8", "space_group": "I4/mmm", "property": "orbital make-up of the electronic states", "method": {"name": "r²SCAN, with Löwdin's projections of the states", "program": "our DFT code", "known_error": "In our tests on 61 crystals, our DFT code and VASP agreed within 0.05 eV on a centre and 1 point on a share nine times in ten, but another choice of orbitals often changes a share by 10 to 60% of itself, and typically moves a centre by 0.1 eV, or by 0.3 for an early metal's d and 0.7 for a metal's p."}, "notes": ["Our DFT code projects the states on free atoms' orbitals, made orthogonal by Löwdin's method, and our own script averages over energy, so counts and shares are approximate.", "A shell's centre is the mean energy of the middle 80% of its filled states, over all its element's atoms, and its marks are the means around their 10% and 90% points. Its count includes its share of the bonds, so a formally empty shell has one too.", "Energies are from the Fermi level, and states are counted down to −12 eV, or −17 for Cr 3d. A shell may have gaps between its marks, so its centre is a mean and needn't be a level. Weight in a distant band can pull a mark far out, and the centre too.", "Densities of states are of both spins, and are converged to about 5%, except beside narrow peaks and in dips. Those at the Fermi level are averaged over about 0.1 eV, so beside a steep edge they take in its tail.", "These states are calculated without spin–orbit coupling, which would split Au 5d.", "The remaining notes are on the crystal's structure and ground state.", "r²SCAN puts the magnetic metals Cr, Fe and Co too low in energy beside many of their compounds, so one that has been made can seem unstable, most of all where that element is among its competing phases.", "r²SCAN can give a metal moments that are too large, or that the real one lacks, and can choose the wrong order."], "caution": "Some of these results are doubtful; see the notes after them.", "structure": {"cell": {"a": 8.729, "c": 4.094}, "sites": [["Cr", "2a", 0, 0, 0], ["Au", "8h", 0.3366, 0.3366, 0], ["Au", "8i", 0.3305, 0, 0]], "relaxed_in": "r²SCAN", "starting_structure": "a calculated one from the Alexandria database"}, "values": {"filled_shells": {"Cr 3d": {"electrons_per_atom": 5.0, "centre_eV": -1.5, "lower_mark_eV": -4.7, "upper_mark_eV": -0.6}, "Au 5d": {"electrons_per_atom": 9.8, "centre_eV": -4.41, "lower_mark_eV": -6.4, "upper_mark_eV": -2.4}}, "states_at_the_fermi_level_per_eV_per_atom": 0.29, "mean_states_per_eV_per_atom_in_ranges_from_the_fermi_level": {"−1.5 to 0 eV": 0.54, "−0.3 to 0 eV": 0.32, "0 to 0.3 eV": 0.28, "0 to 1.5 eV": 0.3}, "shares_at_the_fermi_level_percent": {"Au 5d": 27, "Cr 3d": 11, "the rest": 61}, "states_at_the_fermi_level_per_eV_per_atom_of_its_element": {"Cr 3d": 0.29, "Au 5d": 0.09}}, "ground_state": {"method": "r²SCAN", "program": "our DFT code", "energy_above_hull_meV_per_atom": 8, "magnetic_order": "ferromagnetic"}, "notes_on_the_results": {"notes": ["Within 1.5 eV of the Fermi level the density of states, per eV and atom and averaged over about 0.1 eV, is highest (1.13) at −1.00 eV. It stays above half of that from −1.13 to −0.63 eV. Within 1.5 eV of the Fermi level it is lowest (0.27) at +0.20 eV.", "The rest of the states lies in shells that aren't named, such as most elements' outer s, or in no orbital, as between the atoms. At the Fermi level it is so large that the named shells are a poor description. Most metals' empty p shells aren't projected on, so their neighbours' counts and shares take in part of that weight."]}, "run_times": {"this_property": ["Our DFT code, r²SCAN single point with density of states, 2 runs (9 atoms, 18×18×18 k-mesh for the density of states, spin-polarised): 68 s (10×10×10 k-mesh) and 2.2 min (15×15×15 k-mesh) on 16 vCPUs (AMD EPYC)."]}}